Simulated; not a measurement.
{"formula": "CoFe(PO4)2", "space_group": "P1", "property": "refractive index and optical absorption", "method": {"name": "r²SCAN+U by independent particles, moved to HSE06's gap, without excitons, local fields, phonons or spin–orbit coupling", "program": "dft", "known_error": "We have no test on magnets, and in our tests on 54 other crystals with direct gaps over 1.2 eV, it missed the refractive index measured below the gap by 3% on average."}, "notes": ["HSE06 can hold up moments and open a false gap in a compound that is really a metal, as many with one d electron or a mixed valence are.", "The onsets share the error of HSE06's gap. In our tests on 44 magnetic insulators of 3d metals, HSE06 missed the measured gap, mostly an edge of absorption, by 0.7 eV on average, and was usually too wide.", "The remaining notes are on the crystal's structure and ground state.", "In our tests on oxides, the gap in r²SCAN with a U missed measured ones by 0.5 eV on average, and was about as often too wide as too narrow.", "r²SCAN+U can choose the wrong magnetic order, or give one to a crystal that really has none.", "With a U, an order of the d orbitals can distort a crystal far more than it really does."], "caution": "Some of these results are doubtful; see the notes after them.", "structure": {"cell": {"a": 8.273, "b": 8.296, "c": 8.314, "alpha": 62.08, "beta": 62.14, "gamma": 62.23}, "sites": [["Co", "1a", 0, 0, 0], ["Co", "1a", 0.1445, 0.1454, 0.1435], ["Co", "1a", 0.6472, 0.6464, 0.6451], ["Fe", "1a", 0.2916, 0.2913, 0.2899], ["Fe", "1a", 0.5017, 0.5, 0.4994], ["Fe", "1a", 0.7927, 0.7926, 0.7903], ["P", "1a", 0.0988, 0.6943, 0.3942], ["P", "1a", 0.1949, 0.5993, 0.8949], ["P", "1a", 0.3954, 0.0971, 0.6932], ["P", "1a", 0.6006, 0.8968, 0.1934], ["P", "1a", 0.6945, 0.3967, 0.0958], ["P", "1a", 0.8975, 0.1942, 0.5974], ["O", "1a", 0.0413, 0.6431, 0.8173], ["O", "1a", 0.0521, 0.2065, 0.3945], ["O", "1a", 0.0853, 0.8971, 0.2392], ["O", "1a", 0.1424, 0.5382, 0.3208], ["O", "1a", 0.1524, 0.754, 0.9704], ["O", "1a", 0.2059, 0.396, 0.0493], ["O", "1a", 0.2392, 0.0828, 0.8952], ["O", "1a", 0.2544, 0.6526, 0.4684], ["O", "1a", 0.3235, 0.1395, 0.5362], ["O", "1a", 0.3972, 0.0498, 0.2046], ["O", "1a", 0.3991, 0.5854, 0.7412], ["O", "1a", 0.4681, 0.2539, 0.6517], ["O", "1a", 0.5394, 0.3214, 0.1374], ["O", "1a", 0.5511, 0.8948, 0.7075], ["O", "1a", 0.5876, 0.7418, 0.3959], ["O", "1a", 0.6492, 0.8204, 0.038], ["O", "1a", 0.6497, 0.4702, 0.2523], ["O", "1a", 0.7075, 0.5522, 0.8935], ["O", "1a", 0.7428, 0.3975, 0.5833], ["O", "1a", 0.7556, 0.973, 0.1536], ["O", "1a", 0.8204, 0.0403, 0.6405], ["O", "1a", 0.8952, 0.708, 0.5486], ["O", "1a", 0.8979, 0.243, 0.0815], ["O", "1a", 0.9717, 0.1525, 0.7528]], "relaxed_in": "r²SCAN+U (U = 2.3 eV on Co and 2.5 eV on Fe)", "starting_structure": "a calculated one from the Alexandria database"}, "values": {"refractive_index_at_long_wavelengths": 2.08, "electronic_permittivity": 4.33, "refractive_index_at_589_nm": 2.15, "refractive_index_at_589_nm_by_polarisation": {"at 28° from b": 1.89, "at 60° from c": 2.17, "at 25° from a": 2.4}, "birefringence_at_long_wavelengths": 0.059, "birefringence_at_589_nm": 0.505, "abbe_number": null, "onset_of_direct_absorption_at_1_per_μm_eV": 1.8, "onset_above_band_gap_eV": 0.08, "onset_of_direct_absorption_at_10_per_μm_eV": 1.88, "direct_absorption_at_589_nm_per_μm": 15, "efficiency_of_an_ideal_solar_cell_0.5_μm_thick_by_direct_absorption_percent": 25.5}, "ground_state": {"method": "r²SCAN+U", "program": "dft", "energy_above_hull_meV_per_atom": 68, "magnetic_order": "ferrimagnetic", "kind_of_order_is_decided_in_this_method": false}, "notes_on_the_results": {"notes": ["Every transition is moved up by 1.28 eV, which makes the least direct gap 1.79 eV, as in HSE06. The band gap in HSE06 is 1.72 eV, and without a phonon or the flip of a spin nothing is absorbed between the two.", "The transition across r²SCAN+U's least direct gap, at Γ, is weak: its Kane energy 2|p|²/m is 0.07 eV, as a mean over polarisations. That is summed over the 2 transitions within about 0.03 eV of the lowest. No transition at that point up to 3.0 eV higher has a mean Kane energy of 1 eV. But absorption is strong just above that gap, so the transition across the least direct gap doesn't describe the edge.", "The polarisations' onsets lie close together: their spread, from where one reaches 1 per μm to where all do, is 0.05 eV.", "Up to 9 eV, the mean ε₂, smoothed by 0.1 eV, has 5 peaks, of which the lowest in energy and the most prominent are 3.5 at 2.0 eV, 1.9 at 3.2 eV, 2.6 at 4.6 eV and 2.5 at 5.8 eV.", "Light of 589 nm lies above the direct gap, so the index there is the real part of a complex one, which we haven't tested and which can change fast with the wavelength. The mean index doesn't rise from 656 nm to 486, where it is 2.85 and 1.92, so it has no Abbe number.", "Sunlight (AM1.5G) offers 21.9 mA/cm² above the band gap of 1.72 eV, of which a film 500 nm thick on a mirror, with no reflection at its front, absorbs 19.5 by direct transitions. With only the radiative loss of a perfect absorber with that gap, a film's efficiency would be 25.5%. That is as uncertain as the absorption near the edge.", "The shift exceeds the gap that it corrects, so the strength of the absorption near the edge is uncertain. Where that absorption is strong, the index is uncertain too, even at long wavelengths. In a magnet one shift for all transitions is crude, and those within an ion's own shell, which colour many such crystals, are missing.", "The remaining notes are on the crystal's structure and ground state.", "The crystal's structure is within 0.1 Å of space group R3.", "The crystal's relaxation began in space group R3 with 36 atoms in the primitive cell, and didn't keep that symmetry.", "The magnetic order is undecided, since the runs disagree on how the lowest states rank.", "Against the structure on which the magnetic orders were first compared, the lowest one's relaxation strains the crystal by up to 2.3% and shifts atoms by up to 0.09 Å."]}, "run_times": {"this_property": ["HSE06 single point with band energies (36 atoms, 3×3×3 k-mesh, bands at 7 k-points, spin-polarised): 4.9 min on 32 vCPUs (Intel Xeon).", "r²SCAN+U single point with independent-particle optics, 2 runs (36 atoms, 6×6×6 k-mesh, spin-polarised): 20 min (1 k-point for the optics, 75 empty bands) and 2.9 h (127 empty bands, k·p interpolation between the k-points) on 16 vCPUs.", "Together these used 55 vCPU-hours."]}}